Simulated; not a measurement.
{"film": "Ru", "face": "Ru(0001)", "precursor": "Ru(CH2CHCHCH2)(CO)3", "co_reactants": ["H2"], "about": "A calculated cycle of thermal atomic layer deposition (ALD), in growth on one face of the film itself, so it says nothing of nucleation on another material. Its values are calculated, and use a measurement only where they say so. The precursor and the process may never have been tried, and volatility wasn't calculated. * marks an adsorbed species, (g) a gas and (s) a solid. Formulas show which atoms are joined, and no multiple bonds.", "caveat": "In rev-vdW-DF2's tests of this slab with Cl, CO and an adatom, a finer k-mesh than the energies' moved an energy of adsorption by up to 0.01 eV (0.5%), a wider cell (where the site was the same) by 0.01 eV (0.6%), and more held layers by 0.07 eV (3.3%), where the percentages are of those energies' mean size.", "series": ["Thermal ALD on Ru(0001) with H2, in which the metal's precursor changes", "Thermal ALD on Ru(0001) from Ru(CH2CHCHCH2)(CO)3, in which the co-reactant changes", "Thermal ALD from Ru(CH2CHCHCH2)(CO)3 and H2, in which the film or its face changes"], "conditions": "Ru(CH2CHCHCH2)(CO)3 at 10 Pa for 2 s, then H2 at 100 Pa for 10 s, each followed by 5 s in vacuum.", "method": {"slab": "The slab was cut from the crystal at rev-vdW-DF2's lattice (a = 2.711, c = 4.276 Å), and is 6.4 Å thick, with its lowest 50% of atoms held.", "dft": "Plane-wave PAW DFT in our DFT code. Each adsorbed fragment and each step was calculated alone on a slab about 11 to 14 Å wide. Learned potentials proposed poses and paths, and rev-vdW-DF2 gave the structures and the adsorbates' harmonic vibrations. r²SCAN+rVV10, optB88-vdW and RPBE are single points on those. optB88-vdW is close kin to rev-vdW-DF2, so their agreement shows little. RPBE has no dispersion, and can leave a molecule unbound on those structures, which acts as a false barrier to its landing, so its kinetics means little for bulky precursors.", "network": "The steps were listed by rule: the loss of each ligand, the scissions of small fragments, chosen transfers of H and of ligands, and the ways to volatile products. A step outside that list may be faster. A metal complex or silane that any of our cycles doses is taken only in the pose in which it lands, even where a step makes it on the face. Some have a form that is lower by 0.2 to about 2 eV, so such a step can be far too slow. A larger ligand breaks down only by the one or two routes that a rough search with the learned potential PET-MAD found easiest, and takes H in one order. That choice matters: for one Ru precursor, adding other cycles' carbon fragments cut the growth 7 to 600 times, and the precursor's own deposition thousands of times.", "rates": "Harmonic transition-state theory, on the adsorbates' own modes less a saddle's lowest, with those under 50 cm⁻¹ raised to that, and ideal gases with their full entropy. There's no tunnelling, and equivalent paths count once. Diffusion and a molecule's landing in its adsorbed state are assumed to have no barrier. An atom joins or leaves a solid, with no barrier, as a bare adatom. On a flat face a lone one usually lies well above the solid, so the last ligand may leave more easily at a real step or island. A metal atom can also do so with one of the face's O, as at a kink, and in a further run with one halogen. Either can give etching, which may or may not be real. Where DFT's layers of a compound film's own elements, or of Al or Zn, gather into islands, atoms also pass straight between those and the solids, which can speed etching as well as growth, though a step's values are a lone adatom's. Other atoms first have to leave theirs.", "simulation": "Our own mean-field rate equations, with 15 sites a nm² and nothing fitted to measurements, ran from the clean face for up to 100 cycles. Residues can go on building up for thousands, so even a growth that isn't marked as still changing may later fall, or stop. By-products never return, one with a metal, Si or B but no C or H leaves no faster than its vapour pressure in that functional allows (where it isn't also a reactant, and the calculated solids and 100 Pa of O2 can make it up; RPBE's is often many powers of ten above the others', and can give false etching), and the face keeps its structure. In a cycle, residues stay on top and block the face, and a solid that their chemical potentials favour is only noted. The precursor was also run by itself, on the steps that all its cycles on this face share, and once more with its metal's carbides, nitrides, oxides and phosphides free to grow and one atomic layer of the film within reach. Any carbon of its own can also become graphite, with no barrier, in a third such run, and in no other. In those three its own O, and its N except on a nitride, are crowded as its other fragments are. No other solid has a surface of its own, so the model can miss the growth of an oxide that ends a real window. The cycles ended sooner only where they repeated exactly, or were very slow to integrate. Any others are marked as still changing if their deposit varied by over 5% plus 0.005 atoms a nm² in the last 30, unless they swing. A swing's mean can depend on the time steps. Bare foreign adatoms that are under 1e-20 a site name no solid, unless the face also holds islands of them, or bare carbon chains.", "crowding": "A fragment's binding weakens as in DFT's layers of it, or of one with the same two or more atoms other than H, and steeply beyond the densest, which a small cell can make too sharp for a large ligand. Any other, and NH3, is raised by the layer's spreading pressure times its van der Waals footprint, and if it's volatile by at most its binding. Any attraction in DFT's layers is left out, unless single atoms gather into islands. A gas with a calculated vapour pressure counts as volatile above 1e-4 Pa, a sharp switch that can itself start or stop the growth. Only this cycle's own layers lend their curves, so another cycle on this face may crowd the same fragment differently. A molecule that may lie on top of the layer takes almost no room, so one that evaporates slowly can pile up past a layer. A metal complex's saddle is raised as its reactants are, and any other by the mean of its two sides. There are no hydrogen bonds between unlike species, so NH3 and H2O are hindered too much. In 5678 of our rev-vdW-DF2 calculations of a fragment or a saddle in a layer of another, made after this rule was chosen, the mean rise was 0.52 eV, and 0.80 eV by this rule, whose mean error was 0.50 eV (77% of the rises' mean size). 40% of those layers were of O, CO, Cl or F, and 75% on pure metals. A full layer can jam, since a step's products need their whole size in it, which can give a false lack of growth. Growth can be very sensitive to those sizes: making one residue 7% smaller cut one cycle's a hundredfold, and giving fragments that differ only in H their own sizes, in place of one, moved some onsets by over 200 K, in several functionals alike. The model also assumes that H crowds only H, that bare metal atoms crowd only each other, that a co-reactant's own O, N, halogen, Si, B, Al or Zn species crowd only each other (but for O beside a halide or oxide precursor), and that all the rest crowd each other. In DFT's layers those groups do crowd each other. The assumption stands in for a real layer's defects and for reactions on top of it, so the groups' amounts can add up to more than a real face holds. One further run has a single group. Where a layer was calculated in two cells, and its lone fragment binds more strongly in the wider one than in the narrower, that gain is left out, as is any smaller repulsion."}, "checks_against_measurements": ["This model missed our pass mark against published processes (70% of each outcome right, and temperatures within 50 K, better than guessing their median and 75% in order). So did an earlier version, whose cases guided its changes. It ran at its own doses, on flat faces, and is fitted to no case, but wasn't built blind to any. Growth counted, self-limited or not, at any temperature that the paper tried, unless one foreign solid stayed favoured. The figures are rev-vdW-DF2's. Its new cases are too few for a pass. Of 6 processes that grew the metal, it grew it in 3, but all of those are just old cases with one more dose. In 6 that grew an oxide or a nitride, it grew no metal, but nothing else either. For 7 precursors, its temperatures of decomposition were a mean 219 K from the published ones (42% of the absolute temperature; +162 K with its sign), or 120 K (23%; +40 K) if their carbon can become graphite, against 85 K for guessing their median. Many of the published ones are only upper bounds, and one is disputed. On the old cases, which are no test of the changes, it grew the metal in 19 of the 24 that did (RPBE in 4, and rev-vdW-DF2 in 2 if every adsorbate crowds every other), and wrongly in 3 of the 11 that didn't. It was off by 78 K (16%; +58 K) in 18 lowest reported temperatures of growth, against 47 K for guessing, and by 267 K (50%; +255 K) in 8 of decomposition, or 126 K (24%; +37 K) with graphite, against 86 K. Temperatures outside 50 to 650 °C count as those ends, and without graphite 9 of the 15 precursors didn't decompose below 650 °C. Most of the processes that grew the metal burn the ligands of Ru, Rh or Ir, and none confirms the model's growth from a chloride, or of a silicide or an aluminide.", "Against the tabulated enthalpies of 26 whole reactions of 12 precursors (halides, carbonyls and RuO₄), for each molecule of precursor, the mean absolute error was 1.57 eV (47% of the mean size) in rev-vdW-DF2, 1.59 (47%) in r²SCAN+rVV10, 1.94 (57%) in optB88-vdW and 1.76 (52%) in RPBE. Every one was too far uphill in every method, so the methods' spread doesn't show this error. VASP repeated three of them in all but RPBE, and was a further 0.05 to 0.36 eV uphill (2% to 13% of the error). In rev-vdW-DF2, 93 differences between them of over 0.3 eV (5.1 on average) were 15% off, and 95% had the right sign. So rev-vdW-DF2 missed our pass mark (0.5 eV and 15%). For 3 that burn two precursors' ligands, the mean absolute error was 5.53 eV (8.9% of the mean size) in rev-vdW-DF2, 4.46 (7.1%) in r²SCAN+rVV10, 5.67 (9.1%) in optB88-vdW and 4.88 (7.8%) in RPBE. So rev-vdW-DF2 missed our pass mark (the same).", "Against 15 barriers of small molecules on Ru, Rh, Ir and NiAl, derived from measurements (three are those of functionals that match molecular beams, one of them RPBE), the mean absolute error was 0.41 eV (46% of the mean size) in rev-vdW-DF2, 0.50 (55%) in r²SCAN+rVV10, 0.35 (39%) in optB88-vdW and 0.16 (18%) in RPBE. On average rev-vdW-DF2 put the 7 from the gas 0.56 eV (77%) too low, the 5 splittings on the surface 0.29 eV (31%) too low and the 3 recombinations 0.28 eV (22%) too high. In rev-vdW-DF2, 29 differences between them of over 0.2 eV (0.87 on average) were 58% off, and 86% had the right sign. So rev-vdW-DF2 missed our pass mark (0.2 eV and 25%, with differences under 50% off and 85% right in sign). RPBE met it. Trends between faces are barely tested. No measured case had a halogen, a precursor or a large ligand, or was on Mo or a silicide.", "Against 9 binding energies of H, O and small molecules on Ru, Rh and Ir, derived from measurements, the mean absolute error was 0.33 eV (29% of the mean size) in rev-vdW-DF2, 0.49 (43%) in r²SCAN+rVV10, 0.33 (29%) in optB88-vdW and 0.29 (25%) in RPBE. In rev-vdW-DF2, all of them were too strong. RPBE's error is mostly that of NH₃ and two alkanes, which it binds too weakly or not at all. In rev-vdW-DF2, 7 differences between them of over 0.2 eV (0.61 on average) were 25% off, and 100% had the right sign. So rev-vdW-DF2 missed our pass mark (0.2 eV and 25%, with differences under 50% off and 85% right in sign). Trends between faces are barely tested. No measured case had a halogen, a precursor or a large ligand, or was on Mo or a compound."], "this_network": {"fragments": 58, "steps": {"with a saddle": 81, "with no saddle on their lowest proposed path": 2, "with an estimated top": 1}, "layers": 11}, "how_steps_are_given": "Each functional's list is the reaction energy and the barrier (electronic, in eV), and log10 of the rate constant per second at 200, 300 and 400 °C. All are for the bare face, and count from reactants that lie apart, so crowding changes them. A rate is the constant times each reactant's coverage, and a landing's is for one site at its dose's pressure. The bonds and the prefactor are rev-vdW-DF2's, and the prefactor goes with the electronic barrier at 300 °C. The lists of fastest steps rank only scissions, chosen transfers and desorption, and not additions or most other reverse steps, which may be faster.", "cycle": {"simulation": "rev-vdW-DF2's at 375 °C", "outcome": "self-limited growth, with solid C favoured", "its last cycle's balance for each Ru atom, to two figures, without traces but with side reactions, which an endless supply of gas can make huge": "Ru(CH2CHCHCH2)(CO)3(g) + 2.2 H2(g) → Ru(s) + 1.3 C2H4(g) + 0.058 C2H2(g) + 3 CO(g) + 1.3 CH4(g)", "route": "One closed route along that cycle's net flows, for one unit of Ru. Others run beside it, so its net reaction needn't be the balance.", "net": {"reaction": "Ru(CH2CHCHCH2)(CO)3(g) + H2(g) → Ru(s) + 2 C2H4(g) + 3 CO(g)", "electronic energy, and free energy at 200, 300 and 400 °C with each gas at 1 bar, in eV": {"rev-vdW-DF2": [2.71, 0.38, -0.09, -0.55], "r²SCAN+rVV10": [2.91, 0.58, 0.11, -0.35], "optB88-vdW": [2.61, 0.27, -0.2, -0.65], "RPBE": [2.22, -0.11, -0.58, -1.04]}, "agreement": "The functionals disagree on the sign at 300 °C, where they differ by up to 0.69 eV, or 282% of its mean size.", "by_other_methods": {"about": "Enthalpy at 298 K, partly from measurement. The gases and the solid's free atoms are in each method, in Gaussians, with rev-vdW-DF2's vibrations. The atoms condense by their elements' measured enthalpies of sublimation (CRC Handbook, 2000), and a compound forms from its elements in rev-vdW-DF2. It has no spin–orbit coupling, whose lowering of a heavy atom would put deposition further downhill. No rate or simulation uses it. Against the tabulated enthalpies of 12 reductions of gaseous halides and oxides by H₂, the mean absolute error was 0.46 eV (20% of the mean size) in ωB97M-V, 0.55 (23%) in ωB97M(2) and 0.35 (15%) in CCSD(T). So ωB97M-V missed our pass mark (0.5 eV and 15%). On the 26 reactions by which the slabs' methods were checked, the mean absolute error was 0.72 eV (21% of the mean size) in ωB97M-V, 0.85 (25%) in ωB97M(2) and 0.32 (9.4%) in CCSD(T). On the 3 that burn ligands, the mean absolute error was 1.68 eV (2.7% of the mean size) in ωB97M-V, 1.68 (2.7%) in ωB97M(2) and 0.32 (2.1%) in CCSD(T) (on the 1 that gave a value). No scored case had Rh or Ir.", "enthalpy_at_25_°C_eV": {"CCSD(T)": 1.69, "ωB97M-V": 1.19, "ωB97M(2)": 2.15}}}, "doses": [{"dose": "Ru(CH2CHCHCH2)(CO)3", "sum": "Ru(CH2CHCHCH2)(CO)3(g) + 1/2 C* → Ru(s) + 3/2 CCHC* + 3 CO(g) + 9/4 H2(g)", "steps": [{"step": "Ru(CH2CHCHCH2)(CO)3(g) → Ru(CH2CHCHCH2)(CO)3*", "rev-vdW-DF2": [-4.23, 0.0, 3.7, 3.7, 3.6], "r²SCAN+rVV10": [-4.88, 0.0, 3.7, 3.7, 3.6], "optB88-vdW": [-4.0, 0.0, 3.7, 3.7, 3.6], "RPBE": [-1.61, 0.0, 3.7, 3.7, 3.6]}, {"step": "Ru(CH2CHCHCH2)(CO)3* → Ru(CH2CHCHCH)(CO)3* + H*", "rev-vdW-DF2": [-0.32, 0.29, 11.2, 11.6, 11.8], "r²SCAN+rVV10": [-0.36, 0.3, 11.1, 11.5, 11.8], "optB88-vdW": [-0.26, 0.34, 10.7, 11.1, 11.4], "RPBE": [-0.28, 0.33, 10.8, 11.3, 11.6], "bonds_at_the_saddle": "C–H 1.58 Å", "log10_prefactor": 14.1}, {"step": "Ru(CH2CHCHCH)(CO)3* → Ru(CO)3* + CH2CHCHCH*", "rev-vdW-DF2": [-0.12, 0.56, 7.6, 8.8, 9.6], "r²SCAN+rVV10": [-0.13, 0.67, 6.5, 7.8, 8.7], "optB88-vdW": [-0.06, 0.49, 8.3, 9.4, 10.1], "RPBE": [-0.17, 0.18, 11.7, 12.1, 12.4], "bonds_at_the_saddle": "Ru–C 2.83 Å", "log10_prefactor": 13.7}, {"step": "Ru(CO)3* → Ru(CO)2* + CO*", "note": "Its top isn't a converged saddle, but is held where a learned potential's was.", "rev-vdW-DF2": [-0.11, 0.21, 11.0, 11.3, 11.6], "r²SCAN+rVV10": [-0.18, 0.24, 10.7, 11.1, 11.4], "optB88-vdW": [-0.08, 0.23, 10.8, 11.2, 11.5], "RPBE": [-0.05, 0.26, 10.4, 10.9, 11.2], "log10_prefactor": 13.2}, {"step": "CH2CHCHCH* → CHCHCHCH* + H*", "rev-vdW-DF2": [-0.45, 0.32, 10.6, 10.9, 11.2], "r²SCAN+rVV10": [-0.52, 0.28, 11.0, 11.2, 11.4], "optB88-vdW": [-0.28, 0.48, 8.9, 9.5, 10.0], "RPBE": [-0.29, 0.47, 9.0, 9.6, 10.0], "bonds_at_the_saddle": "C–H 1.46 Å", "log10_prefactor": 13.7}, {"step": "Ru(CO)2* → Ru(CO)* + CO*", "rev-vdW-DF2": [0.18, 0.41, 9.1, 9.9, 10.5], "r²SCAN+rVV10": [0.25, 0.51, 8.0, 9.0, 9.7], "optB88-vdW": [0.07, 0.33, 10.0, 10.6, 11.1], "RPBE": [-0.23, 0.13, 12.1, 12.4, 12.6], "bonds_at_the_saddle": "Ru–O 3.27 Å", "log10_prefactor": 13.5}, {"step": "CHCHCHCH* → CHCHCHC* + H*", "rev-vdW-DF2": [-0.36, 0.24, 11.6, 11.9, 12.1], "r²SCAN+rVV10": [-0.41, 0.23, 11.7, 12.0, 12.2], "optB88-vdW": [-0.34, 0.26, 11.3, 11.7, 11.9], "RPBE": [-0.34, 0.25, 11.4, 11.8, 12.0], "bonds_at_the_saddle": "C–H 1.58 Å", "log10_prefactor": 14.0}, {"step": "CHCHCHC* → CHCHC* + CH*", "rev-vdW-DF2": [-0.01, 0.83, 4.5, 6.0, 7.0], "r²SCAN+rVV10": [-0.1, 0.87, 4.0, 5.6, 6.7], "optB88-vdW": [-0.03, 0.85, 4.3, 5.8, 6.9], "RPBE": [0.0, 0.84, 4.3, 5.9, 7.0], "bonds_at_the_saddle": "C–C 1.91 Å", "log10_prefactor": 13.3}, {"step": "CHCHC* → CCHC* + H*", "rev-vdW-DF2": [0.09, 0.65, 7.6, 8.6, 9.3], "r²SCAN+rVV10": [0.06, 0.66, 7.5, 8.5, 9.2], "optB88-vdW": [0.17, 0.73, 6.7, 7.9, 8.7], "RPBE": [0.14, 0.7, 7.0, 8.1, 8.9], "bonds_at_the_saddle": "C–H 1.67 Å", "log10_prefactor": 14.3}, {"step": "Ru(CO)* → Ru* + CO*", "rev-vdW-DF2": [-0.19, 0.27, 10.0, 10.5, 10.9], "r²SCAN+rVV10": [-0.21, 0.27, 9.9, 10.5, 10.8], "optB88-vdW": [-0.22, 0.26, 10.1, 10.5, 10.9], "RPBE": [-0.22, 0.31, 9.6, 10.2, 10.6], "bonds_at_the_saddle": "Ru–C 2.84 Å", "log10_prefactor": 12.9}, {"step": "CO* → CO(g)", "times": "3", "rev-vdW-DF2": [2.03, 2.03, -5.3, -1.7, 0.8], "r²SCAN+rVV10": [2.22, 2.22, -7.3, -3.4, -0.6], "optB88-vdW": [1.99, 1.99, -4.8, -1.3, 1.1], "RPBE": [1.65, 1.65, -1.2, 1.7, 3.7], "log10_prefactor": 16.2}, {"step": "2 CH* → C2H2*", "times": "1/2", "rev-vdW-DF2": [0.42, 1.22, -0.2, 2.1, 3.7], "r²SCAN+rVV10": [0.53, 1.34, -1.6, 1.0, 2.7], "optB88-vdW": [0.45, 1.23, -0.4, 2.0, 3.6], "RPBE": [0.38, 1.17, 0.3, 2.5, 4.1], "bonds_at_the_saddle": "C–C 2.09 Å", "log10_prefactor": 12.8}, {"step": "C2H2* → CHC* + H*", "times": "1/2", "rev-vdW-DF2": [-0.07, 0.68, 7.3, 8.3, 9.1], "r²SCAN+rVV10": [-0.15, 0.65, 7.6, 8.6, 9.4], "optB88-vdW": [-0.02, 0.73, 6.7, 7.9, 8.8], "RPBE": [-0.01, 0.74, 6.6, 7.8, 8.7], "bonds_at_the_saddle": "C–H 1.59 Å", "log10_prefactor": 14.3}, {"step": "CHC* + C* → CCHC*", "times": "1/2", "rev-vdW-DF2": [0.33, 1.23, 0.0, 2.3, 3.9], "r²SCAN+rVV10": [0.47, 1.34, -1.1, 1.4, 3.1], "optB88-vdW": [0.3, 1.25, -0.1, 2.2, 3.8], "RPBE": [0.27, 1.23, 0.1, 2.3, 3.9], "bonds_at_the_saddle": "C–C 1.90 Å", "log10_prefactor": 13.1}, {"step": "2 H* → H2*, with no saddle by assumption", "times": "9/4", "note": "Many starts of H2* fell apart as they relaxed on the learned potential PET-MAD, so the simulation lets it split and rejoin with no saddle, beside any path that has one. DFT didn't test that.", "reaction_energy_eV": {"rev-vdW-DF2": 0.71, "r²SCAN+rVV10": 0.77, "optB88-vdW": 0.67, "RPBE": 0.66}}, {"step": "H2* → H2(g)", "times": "9/4", "rev-vdW-DF2": [0.52, 0.52, 9.1, 9.9, 10.5], "r²SCAN+rVV10": [0.69, 0.69, 7.3, 8.5, 9.3], "optB88-vdW": [0.44, 0.44, 9.9, 10.6, 11.1], "RPBE": [0.28, 0.28, 11.6, 12.0, 12.3], "log10_prefactor": 14.5}, {"step": "Ru* → Ru(s)", "reaction_energy_eV": {"rev-vdW-DF2": -1.34, "r²SCAN+rVV10": -1.37, "optB88-vdW": -1.26, "RPBE": -1.24}}]}, {"dose": "H2", "sum": "3/2 CCHC* + 13/4 H2(g) → 2 C2H4(g) + 1/2 C*", "steps": [{"step": "CCHC* → CHC* + C*", "times": "3/2", "rev-vdW-DF2": [-0.33, 0.91, 4.3, 5.9, 7.1], "r²SCAN+rVV10": [-0.47, 0.86, 4.7, 6.3, 7.4], "optB88-vdW": [-0.3, 0.95, 3.9, 5.6, 6.8], "RPBE": [-0.27, 0.96, 3.7, 5.5, 6.7], "bonds_at_the_saddle": "C–C 1.90 Å", "log10_prefactor": 13.9}, {"step": "H2(g) → H2*", "times": "13/4", "rev-vdW-DF2": [-0.52, 0.0, 5.8, 5.7, 5.7], "r²SCAN+rVV10": [-0.69, 0.0, 5.8, 5.7, 5.7], "optB88-vdW": [-0.44, 0.0, 5.8, 5.7, 5.7], "RPBE": [-0.28, 0.0, 5.8, 5.7, 5.7]}, {"step": "H2* → 2 H*, with no saddle by assumption", "times": "13/4", "note": "Many starts of H2* fell apart as they relaxed on the learned potential PET-MAD, so the simulation lets it split and rejoin with no saddle, beside any path that has one. DFT didn't test that.", "reaction_energy_eV": {"rev-vdW-DF2": -0.71, "r²SCAN+rVV10": -0.77, "optB88-vdW": -0.67, "RPBE": -0.66}}, {"step": "C* + H* → CH*", "times": "1/2", "rev-vdW-DF2": [-0.05, 0.79, 4.9, 6.4, 7.5], "r²SCAN+rVV10": [0.04, 0.86, 4.2, 5.8, 7.0], "optB88-vdW": [-0.11, 0.79, 5.0, 6.4, 7.5], "RPBE": [-0.12, 0.78, 5.1, 6.6, 7.6], "bonds_at_the_saddle": "C–H 1.62 Å", "log10_prefactor": 13.4}, {"step": "CH* + C* → CHC*", "times": "1/2", "rev-vdW-DF2": [0.3, 1.35, -1.4, 1.1, 2.9], "r²SCAN+rVV10": [0.41, 1.48, -2.8, 0.0, 1.9], "optB88-vdW": [0.32, 1.36, -1.5, 1.1, 2.8], "RPBE": [0.26, 1.31, -0.9, 1.5, 3.2], "bonds_at_the_saddle": "C–C 2.12 Å", "log10_prefactor": 13.0}, {"step": "CHC* + H* → CH2C*", "times": "2", "rev-vdW-DF2": [0.1, 0.9, 3.8, 5.4, 6.6], "r²SCAN+rVV10": [0.18, 0.94, 3.3, 5.1, 6.3], "optB88-vdW": [-0.03, 0.91, 3.7, 5.4, 6.6], "RPBE": [-0.05, 0.89, 3.9, 5.6, 6.8], "bonds_at_the_saddle": "C–H 1.48 Å", "log10_prefactor": 13.4}, {"step": "CH2C* + H* → CH2CH*", "times": "2", "rev-vdW-DF2": [0.52, 0.62, 6.5, 7.7, 8.5], "r²SCAN+rVV10": [0.57, 0.66, 6.1, 7.3, 8.2], "optB88-vdW": [0.5, 0.62, 6.5, 7.7, 8.5], "RPBE": [0.49, 0.6, 6.7, 7.8, 8.6], "bonds_at_the_saddle": "C–H 1.52 Å", "log10_prefactor": 13.1}, {"step": "CH2CH* + H* → C2H4*", "times": "2", "rev-vdW-DF2": [0.31, 0.59, 6.7, 7.9, 8.7], "r²SCAN+rVV10": [0.35, 0.62, 6.4, 7.6, 8.4], "optB88-vdW": [0.27, 0.59, 6.7, 7.9, 8.7], "RPBE": [0.28, 0.58, 6.8, 8.0, 8.7], "bonds_at_the_saddle": "C–H 1.57 Å", "log10_prefactor": 13.1}, {"step": "C2H4* → C2H4(g)", "times": "2", "rev-vdW-DF2": [1.45, 1.45, 1.4, 4.1, 6.0], "r²SCAN+rVV10": [1.72, 1.72, -1.5, 1.7, 3.9], "optB88-vdW": [1.28, 1.28, 3.3, 5.6, 7.3], "RPBE": [0.53, 0.53, 11.2, 12.2, 12.9], "log10_prefactor": 16.9}]}]}, "competing_reactions": {"fastest_steps_of_each_reactant_and_ligand": {"Ru(CH2CHCHCH2)(CO)3*": [{"step": "Ru(CH2CHCHCH2)(CO)3* → Ru(CH2CHCHCH)(CO)3* + H*", "values": "as above"}, {"step": "Ru(CH2CHCHCH2)(CO)3* → Ru(CO)3* + CH2CHCHCH2*", "rev-vdW-DF2": [-0.12, 0.32, 9.9, 10.5, 10.9], "r²SCAN+rVV10": [-0.14, 0.38, 9.2, 10.0, 10.5], "optB88-vdW": [-0.05, 0.28, 10.3, 10.8, 11.2], "RPBE": [-0.18, 0.3, 10.1, 10.6, 11.0], "bonds_at_the_saddle": "Ru–C 2.33 Å", "log10_prefactor": 13.3}, {"step": "Ru(CH2CHCHCH2)(CO)3* → Ru(CH2CHCHCH2)(CO)2* + CO*", "rev-vdW-DF2": [0.14, 0.7, 6.7, 8.0, 8.9], "r²SCAN+rVV10": [0.19, 0.76, 6.1, 7.5, 8.5], "optB88-vdW": [0.03, 0.7, 6.7, 8.0, 8.9], "RPBE": [-0.37, 0.67, 7.0, 8.2, 9.1], "bonds_at_the_saddle": "Ru–C 2.83 Å", "log10_prefactor": 14.2}, {"step": "Ru(CH2CHCHCH2)(CO)3* → Ru(CH2CHCHCH2)(CO)3(g)", "rev-vdW-DF2": [4.23, 4.23, -26.1, -18.2, -12.6], "r²SCAN+rVV10": [4.88, 4.88, -33.1, -23.9, -17.5], "optB88-vdW": [4.0, 4.0, -23.8, -16.2, -10.9], "RPBE": [1.61, 1.61, 1.8, 4.8, 7.0], "log10_prefactor": 19.0}], "H2*": [{"step": "H2* → 2 H*", "rev-vdW-DF2": [-0.71, 0.04, 13.0, 13.1, 13.1], "r²SCAN+rVV10": [-0.77, 0.02, 13.0, 13.1, 13.1], "optB88-vdW": [-0.67, 0.05, 13.0, 13.1, 13.1], "RPBE": [-0.66, 0.04, 13.0, 13.1, 13.1], "bonds_at_the_saddle": "H–H 1.18 Å", "log10_prefactor": 13.4}, {"step": "H2* → H2(g)", "values": "as above"}], "CH2CHCHCH2*": [{"step": "CH2CHCHCH2* → CH2CHCHCH* + H*", "rev-vdW-DF2": [-0.31, 0.34, 10.3, 10.8, 11.1], "r²SCAN+rVV10": [-0.34, 0.34, 10.3, 10.7, 11.1], "optB88-vdW": [-0.27, 0.37, 9.9, 10.5, 10.9], "RPBE": [-0.28, 0.36, 10.0, 10.6, 11.0], "bonds_at_the_saddle": "C–H 1.56 Å", "log10_prefactor": 13.7}, {"step": "CH2CHCHCH2* → CH2CHCHCH2(g)", "rev-vdW-DF2": [2.5, 2.5, -8.7, -4.0, -0.8], "r²SCAN+rVV10": [2.91, 2.91, -13.0, -7.6, -3.8], "optB88-vdW": [2.27, 2.27, -6.2, -2.0, 1.0], "RPBE": [1.01, 1.01, 7.2, 9.1, 10.4], "log10_prefactor": 18.0}], "CO*": [{"step": "CO* → CO(g)", "values": "as above"}, {"step": "CO* → C* + O*", "rev-vdW-DF2": [-0.25, 2.03, -8.7, -5.1, -2.5], "r²SCAN+rVV10": [-0.44, 2.07, -9.1, -5.4, -2.8], "optB88-vdW": [-0.18, 2.13, -9.8, -5.9, -3.2], "RPBE": [0.21, 2.42, -12.9, -8.5, -5.4], "bonds_at_the_saddle": "C–O 1.77 Å", "log10_prefactor": 12.8}]}, "the_precursor_alone": {"about": "One dose and purge of the precursor on the clean face at 400 °C, in rev-vdW-DF2's simulation.", "gases_given_off_less_taken_up_per_nm2": {"CO(g)": 12, "H2(g)": 9.3, "Ru(CH2CHCHCH2)(CO)3(g)": -4.0, "CH2CHCHCH2(g)": 0.0082}, "left_on_each_nm2": {"CCHC*": 5.3}, "one_of_its_routes": "Ru(CH2CHCHCH2)(CO)3(g) → Ru(s) + 4/3 CCHC* + 3 CO(g) + 7/3 H2(g)", "steps": [{"step": "Ru(CH2CHCHCH2)(CO)3(g) → Ru(CH2CHCHCH2)(CO)3*", "values": "as above"}, {"step": "Ru(CH2CHCHCH2)(CO)3* → Ru(CH2CHCHCH)(CO)3* + H*", "values": "as above"}, {"step": "Ru(CH2CHCHCH)(CO)3* → Ru(CO)3* + CH2CHCHCH*", "values": "as above"}, {"step": "Ru(CO)3* → Ru(CO)2* + CO*", "values": "as above"}, {"step": "CH2CHCHCH* → CHCHCHCH* + H*", "values": "as above"}, {"step": "Ru(CO)2* → Ru(CO)* + CO*", "values": "as above"}, {"step": "CHCHCHCH* → CHCHCHC* + H*", "values": "as above"}, {"step": "CHCHCHC* → CHCHC* + CH*", "values": "as above"}, {"step": "CHCHC* → CCHC* + H*", "values": "as above"}, {"step": "Ru(CO)* → Ru* + CO*", "values": "as above"}, {"step": "CO* → CO(g)", "times": "3", "values": "as above"}, {"step": "CH* → C* + H*", "times": "1/3", "rev-vdW-DF2": [0.05, 0.84, 5.2, 6.6, 7.6], "r²SCAN+rVV10": [-0.04, 0.82, 5.4, 6.8, 7.8], "optB88-vdW": [0.11, 0.9, 4.6, 6.1, 7.2], "RPBE": [0.12, 0.9, 4.7, 6.2, 7.2], "bonds_at_the_saddle": "C–H 1.62 Å", "log10_prefactor": 14.1}, {"step": "2 CH* → C2H2*", "times": "1/3", "values": "as above"}, {"step": "C2H2* → CHC* + H*", "times": "1/3", "values": "as above"}, {"step": "CHC* + C* → CCHC*", "times": "1/3", "values": "as above"}, {"step": "2 H* → H2*, with no saddle by assumption", "times": "7/3", "values": "as above"}, {"step": "H2* → H2(g)", "times": "7/3", "values": "as above"}, {"step": "Ru* → Ru(s)", "values": "as above"}]}, "by_thermodynamics": {"about": "Each reactant's most favourable overall reaction by itself or with the film, whatever its rate, among the calculated solids and this network's gases, by rev-vdW-DF2's free energy at 300 °C.", "Ru(CH2CHCHCH2)(CO)3": {"reaction": "Ru(CH2CHCHCH2)(CO)3(g) → Ru(s) + 4 C(s) + 3/2 CO2(g) + 3/2 CH4(g)", "electronic energy, and free energy at 200, 300 and 400 °C with each gas at 1 bar, in eV": {"rev-vdW-DF2": [-3.34, -4.27, -4.46, -4.63], "r²SCAN+rVV10": [-3.41, -4.34, -4.52, -4.7], "optB88-vdW": [-3.26, -4.19, -4.38, -4.55], "RPBE": [-2.63, -3.57, -3.75, -3.92]}, "agreement": "The functionals agree on the sign at 300 °C, where they differ by up to 0.77 eV, or 18% of its mean size."}, "H2": "none"}, "decomposition_in_the_gas": {"method": "Single points in Gaussian bases in our DFT code, on PBE0-D3(BJ) structures, for the single steps that a search with the learned potential OrbMol-v2 found likeliest. Saddles have transition-state theory's rates, and bonds that break without one a ceiling, from rejoining at every collision. The rates are for 10 Pa of the vapour in 100 Pa of N2, and are forward ones alone, so less is lost where the products rejoin. Surfaces, chains and routes of several steps aren't counted, and can be far faster. Against 5 measured rates of silanes' and aluminium alkyls' eliminations at high pressure, the rates were off by a mean factor of 18.1 in ωB97M-V, 19.8 in PBE0-D3(BJ) and 86.0 in r²SCAN-D4. As free-energy barriers, in ωB97M-V, 8 differences between them of over 0.2 eV (0.68 on average) were 29% off, and 100% had the right sign. So ωB97M-V missed our pass mark (tenfold, with differences under 50% off and 85% right in sign). No transition metal's rate was checked, nor the slowing at low pressure. These rates aren't in the simulation.", "Ru(CH2CHCHCH2)(CO)3": {"fastest_at_400_°C": "Ru(CH2CHCHCH2)(CO)3 → Ru(CH2CHCHCH2)(CO)2 + CO", "log10 of a ceiling on the calculated channels' forward rate per second at 200, 300 and 400 °C": {"ωB97M-V": [0.9, 3.8, 5.4], "PBE0-D3(BJ)": [-1.2, 2.2, 4.4], "r²SCAN-D4": [-1.7, 1.8, 4.2], "ωB97M(2)": [-0.8, 2.5, 4.7], "CCSD(T)": [0.4, 3.5, 5.2]}}, "H2": {"fastest_at_400_°C": "H2 → 2 H", "log10 of a ceiling on the calculated channels' forward rate per second at 200, 300 and 400 °C": {"ωB97M-V": [-39.8, -31.6, -25.8], "PBE0-D3(BJ)": [-38.0, -30.1, -24.5], "r²SCAN-D4": [-39.4, -31.3, -25.6], "ωB97M(2)": [-39.8, -31.6, -25.8], "CCSD(T)": [-40.2, -31.9, -26.1]}}}}, "simulated_growth": {"about": "Simulated every 25 °C. Growth is the metal's atoms a nm² in the last cycle, and counts from 0.15. It's unlimited, as in chemical vapour deposition, if it's over 30 or if a dose of the precursor by itself still deposits over a quarter as much after 200 to 1,900 s of it, on the shared steps, which lack any traps or routes that this cycle's add. That deposit may then still be changing, by tenfold or more. What one reactant deposits otherwise is named at about that share, and etching is a net loss of the metal. Such rates assume an endless supply of gas. Self-limited growth needn't be saturated, since the cycle may clear the residues that stop a reactant by itself. A window is where growth is self-limited, the metal's share of the deposit is within 9 at.% of the film's, the precursor doesn't go on depositing with its residues, and no foreign solid is named. One is named only if it's favoured at the end of every dose (in unlimited growth, of the precursor's), among the elements and the incomplete set of compounds, nearly all binary, that were calculated. The face also has to hold over one atom a nm² of each of its foreign elements, even if only in whole ligands, so a solid may be favoured within a window too. Of several, the one that gains most for each of its atoms is named, though another may be more stable. All four functionals put every checked deposition from a halide, a carbonyl or RuO4 too far uphill, by about half of its enthalpy's mean size, so a lack of growth, or etching, may be false even where they agree.", "doubt": "As the precursor lands, a ligand already lets go of much of its hold on the metal, so its binding includes that, and its first barriers aren't those of the whole molecule. Whether a search finds such a form is partly chance, and can make similar precursors' binding differ by over 2 eV. The precursor's carbon has no sink in the model's main runs, so any that stays shuts the face, and limits the growth by assumption. A lack of deposition by the precursor alone, or a window's upper end, is therefore no sign that it's stable. In the other limit, if its carbon can also become graphite with no barrier, which may be too easy, the precursor alone first goes on depositing at 250 °C in rev-vdW-DF2. Only bare C atoms and chains become graphite, so any other fragments can jam the face, and delay that by over 100 K.", "rev-vdW-DF2": {"outcomes": {"50 to 300 °C": "no growth of Ru, with solid C favoured", "325 to 650 °C": "self-limited growth, with solid C favoured"}, "°C": [100, 150, 200, 250, 300, 350, 400], "Ru in a cycle": [0, 0, 0, 0, 0.051, 1.6, 1.9], "Ru from the precursor alone, with no sink for its carbon": [0, 0, 0, 0, 0, 0, 0], "Ru from the precursor alone, if its residues can form solids, and its carbon graphite, with no barrier": [0.025, 0, 0, 5.3, 5.7, 14, 120], "C left in broken ligands by its first dose": [8.1, 15, 16, 16, 16, 16, 16], "at_300_°C_where_the_cycles_give_no_growth": {"left_on_each_nm2": {"CCHC*": 5.2}, "most_limiting_step": "CH3* + H* → CH4*, in the dose and purge of H2. Its barrier on the bare face is 1.16 eV. Made ten times faster both ways, it raises the growth a few cycles later from 0.051 to 1.5, the most of 23 tried that pile up no residue. Over the last 20 of 200 more cycles the mean growth is 1.5 with that haste, and 0.051 without."}}, "r²SCAN+rVV10": {"outcomes": {"50 to 325 °C": "no growth of Ru, with solid C favoured", "350 to 650 °C": "self-limited growth"}, "°C": [100, 150, 200, 250, 300, 350, 400], "Ru in a cycle": [0.0069, 0, 0, 0, 0, 3.2, 3.5], "Ru from the precursor alone, with no sink for its carbon": [0.024, 0, 0, 0, 0, 0, 0], "Ru from the precursor alone, if its residues can form solids, and its carbon graphite, with no barrier": [0.024, 0, 0, 5.3, 5.4, 7.7, 42], "still_changing_in_the_last_cycle": "100 °C", "C left in broken ligands by its first dose": [7.7, 11, 16, 16, 16, 16, 16], "at_325_°C_where_the_cycles_give_no_growth": {"left_on_each_nm2": {"CCHC*": 5.3}}}, "optB88-vdW": {"outcomes": {"50 to 275 °C": "no growth of Ru, with solid C favoured", "300 to 600 °C": "self-limited growth, with solid C favoured", "625 °C": "self-limited growth, with solid C favoured; the precursor by itself deposits more if its residues can form RuC (which is unstable to its elements at 300 °C, and so stands for an impure film)", "650 °C": "unlimited growth, with solid C favoured; the precursor by itself deposits more if its residues can form RuC (which is unstable to its elements at 300 °C, and so stands for an impure film)"}, "°C": [100, 150, 200, 250, 300, 350, 400], "Ru in a cycle": [0.0056, 0, 0, 0, 0.21, 1.6, 2.2], "Ru from the precursor alone, with no sink for its carbon": [0, 0, 0, 0, 0, 0, 0], "Ru from the precursor alone, if its residues can form solids, and its carbon graphite, with no barrier": [0, 0.007, 0, 5.1, 5.5, 10, 80], "C left in broken ligands by its first dose": [8.6, 15, 15, 16, 16, 16, 16], "at_275_°C_where_the_cycles_give_no_growth": {"left_on_each_nm2": {"CCHC*": 5.3}, "most_limiting_step": "CH2CHCHCH* + H* → CH2CHCHCH2*, in the dose and purge of H2. Its barrier on the bare face is 0.64 eV. Made ten times faster both ways, it raises the growth a few cycles later from 0.00087 to 0.0021, the most of 23 tried that pile up no residue. Over the last 20 of 200 more cycles the mean growth is 0.0024 with that haste, and 0.00087 without."}}, "RPBE": {"outcomes": {"50 to 200 °C": "no growth of Ru, with solid C favoured", "225 to 625 °C": "self-limited growth, with solid C favoured", "650 °C": "self-limited growth"}, "°C": [100, 150, 200, 250, 300, 350, 400], "Ru in a cycle": [0, 0, 0, 0.73, 2.3, 2.8, 3.2], "Ru from the precursor alone, with no sink for its carbon": [0, 0, 0.007, 0, 0, 0, 0], "Ru from the precursor alone, if its residues can form solids, and its carbon graphite, with no barrier": [0, 0, 1.3, 5.3, 68, 990, 8400], "C left in broken ligands by its first dose": [12, 12, 12, 13, 16, 16, 15], "at_200_°C_where_the_cycles_give_no_growth": {"left_on_each_nm2": {"CCHC*": 5.3}, "most_limiting_step": "CH2* + H* → CH3*, in the dose and purge of H2. Its barrier on the bare face is 0.60 eV. Made ten times faster both ways, it raises the growth a few cycles later from 7.1e-05 to 0.00013, the most of 14 tried that pile up no residue. Over the last 20 of 200 more cycles the mean growth is 0.00017 with that haste, and 7e-05 without."}}, "rev-vdW-DF2, if every adsorbate crowds every other": {"50 to 300 °C": "no growth of Ru, with solid C favoured", "325 to 625 °C": "self-limited growth, with solid C favoured", "650 °C": "self-limited growth, with solid C favoured; the precursor by itself deposits more if its residues can form RuC (which is unstable to its elements at 300 °C, and so stands for an impure film)"}}, "one_simulated_cycle": {"about": "Cycle 3 of rev-vdW-DF2's simulation at 375 °C, on each nm². Only the largest amounts are given.", "doses": [{"dose": "Ru(CH2CHCHCH2)(CO)3", "gases_given_off_less_taken_up": {"CO(g)": 5.3, "H2(g)": 3.6, "Ru(CH2CHCHCH2)(CO)3(g)": -1.8, "CH2CHCHCH2(g)": 0.0066}, "left_after_its_purge": {"CCHC*": 5.3}}, {"dose": "H2", "gases_given_off_less_taken_up": {"H2(g)": -7.5, "C2H4(g)": 2.3, "CH4(g)": 2.2, "C2H2(g)": 0.1}, "left_after_its_purge": {"C*": 2.4, "CCHC*": 2.0, "C2*": 0.17}}]}, "simulated_window_up_to_400_°C": {"rev-vdW-DF2": "none", "r²SCAN+rVV10": "350 to 400 °C", "optB88-vdW": "none", "RPBE": "none", "agreement": "The functionals disagree on whether there is one.", "rev-vdW-DF2, if every adsorbate crowds every other": "none", "what the precursor's own deposition leaves of each window if its carbon can also become graphite with no barrier": {"r²SCAN+rVV10": "none"}, "self-limited growth, without the window's other conditions": {"rev-vdW-DF2": "325 to 400 °C", "r²SCAN+rVV10": "350 to 400 °C", "optB88-vdW": "300 to 400 °C", "RPBE": "225 to 400 °C"}}}